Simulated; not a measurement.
{"formula": "TbGa2", "space_group": "P6/mmm", "property": "barrier to an atom's migration", "of": {"atom": "Ga", "mechanism": "vacancy", "path": "the easiest"}, "method": {"name": "r²SCAN in a supercell, on paths from nudged elastic bands in the learned potential PET-OMat", "program": "Our DFT code, with UPET 0.3.1 and ASE 3.30 for the paths", "known_error": "For vacancies in eight pure metals in our tests, plain r²SCAN missed measured barriers by 0.12 eV on average."}, "notes": ["The barrier is the least energy, above the lowest form of one isolated vacancy, at which the hops that were found join into an endless path. The energy to make the vacancy, its binding to other defects, and zero-point motion are left out.", "The supercell has 54 atoms and repeats every 11.0 Å, with the crystal's lattice held. The vacancy is neutral, since the crystal is a metal.", "The potential's own figures and the size corrections come from structures that the learned potential PET-OMat relaxed and DFT didn't. The potential was trained on PBE.", "Only hops between Ga's own sites were tried, though in an alloy a path through another element's may be lower.", "Each energy has its own size correction, for the strain between the defect and its periodic copies, which the potential finds in a cell of 324 atoms.", "The search follows a limited number of forms and hops, and can miss a lower path.", "Fixed settings of the search for hops, unless a run says otherwise: BFGS relaxes the defect's forms to 0.015 eV/Å or for 150 steps, whichever comes first. Each hop is first relaxed halfway along, in up to 5 of the roomiest ways past the atoms in between. Only hops that may bear on a barrier, and a few more, get a band, by one of those ways. Another way gets one only if its middle lies below that band's top, so a lower way can be missed. A band starts with 5 to 9 images between its ends, and has springs of 1 eV/Å² and the improved tangent. FIRE moves it to 0.3 eV/Å or for 25 steps, and then, with its top image climbing and looser limits for the others, to 0.04 eV/Å or for 80 steps. A band that passes a resting place is split there. A top image that hasn't settled is then moved on its own, by BFGS. A hop is given up if its ends relax to other places, if over 0.12 eV/Å is left on its top image, or if an atom jumps over 2.2 Å between images. In a larger cell BFGS relaxes each form and saddle to 0.01 eV/Å or for 110 steps, with a saddle kept from moving along its unstable mode, or along its band if none is found. It counts as lost there if its fastest atom's distance to one of its 4 nearest neighbours changes by over 0.3 Å. Any band still running 120 minutes into the search is stopped, and so is any relaxation at 180 minutes.", "Fixed settings of the denser bands in PET-OMat: up to 12 hops that still have no saddle, and may decide the easiest path or the barrier that was asked for, get such bands from two starts, and keep the lower. Those have 7 to 35 images between their ends, whatever number the run has set, and springs of 5 eV/Å². FIRE moves them whole for up to 250 steps, and only then do their top images climb, by BFGS. They are given up 220 minutes into the search, and in this potential the search's other two limits on time are 180 minutes longer than usual.", "Fixed settings of DFT's correction of a hop: it takes up to 10 quasi-Newton steps, which start from the potential's force constants and move no atom over 0.2 Å. They end once the next is predicted to change the energy by under 0.02 eV, or 0.06 after the last that is allowed, and that change is added. A saddle whose first forces reach 0.15 eV/Å (rms) is also tested by a step off it, if any step is left.", "The remaining notes are on the crystal's structure and ground state.", "Tb is calculated as trivalent, with its 4f electrons held in the core, so their moment and levels are left out. Its PAW file is pslibrary's, regenerated with an added f projector that was set by agreement with VASP."], "caution": "Some of these results are doubtful; see the notes after them.", "values": {"barrier_eV": 0.48, "path_crosses_the_crystal": "in the ab plane", "hops_calculated_in_DFT": [{"between": "two Ga sites", "length_Å": 2.41, "direction": "along ⟨1 −1 0⟩", "saddle_above_the_lowest_form_eV": 0.48}], "neighbours_of_the_moving_atom": {"at_the_limiting_saddle": "4 Ga at 2.94 Å and 4 Tb at 3.03 Å", "nearest_other_atom_there": "Tb at 4.14 Å", "nearest_Ga_there_had_they_not_moved": "3.19 Å", "nearest_Ga_when_it_is_on_its_lattice_site": "3 at 2.41 Å"}, "size_correction_in_the_barrier_eV": 0.1, "by_the_learned_potential_alone": {"barrier_eV": 0.28, "energies_along_the_limiting_hop_without_size_correction_eV": [0.02, 0.06, 0.14, 0.18, 0.14, 0.07, 0.03], "limiting_hop_bows_by_Å": 0.0}}, "structure": {"cell": {"a": 4.178, "c": 4.134}, "sites": [["Tb", "1a", 0, 0, 0], ["Ga", "2d", "1/3", "2/3", 0.5]], "relaxed_in": "r²SCAN", "starting_structure": "a measured one from the Crystallography Open Database"}, "ground_state": {"method": "r²SCAN", "program": "our DFT code", "energy_above_hull_meV_per_atom": 0, "magnetic_order_without_4f_moments": "none"}, "notes_on_the_results": {"notes": ["On the potential's vacancy and saddle, r²SCAN found forces of 0.07 eV/Å (rms). Relaxing them in r²SCAN moved atoms by up to 0.19 Å. That took 3 steps for the vacancy and 1 step for the saddle.", "Of 5 candidate hops, the potential has a finished band for 2. With no correction for the cell's size, it has the limiting hop's top at 0.18 eV. The lowest hop that this calculation left to the potential is one of 4.13 Å along c, with its top at 0.85 eV. Those with no finished band include one of 5.88 Å along ⟨101⟩, whose roughly relaxed middle lies at 0.85 eV (though its saddle is probably over 2.27).", "Joining hops into one network in all three directions takes 1.55 eV without a size correction, by a calculation that rests partly on structures which only the potential relaxed.", "To the potential this lattice is squeezed, with a mean pressure of 1.6 GPa, which can shift its own values.", "In the supercell the potential has 0.18 eV for the saddle that limits its own easiest path, and on the same structures, with no atom moved, a second potential, MACE-MPA-0, has 0.15 eV."]}, "run_times": {"this_property": ["The learned potential PET-OMat, relaxations and nudged elastic bands for a vacancy's hops, then single points of the smaller cell in MACE-MPA-0 (53 atoms, at least 2 paths, minima and saddles relaxed again with 323 atoms): 15 min on 16 vCPUs (AMD EPYC).", "The learned potential PET-OMat, finite-difference Hessian to precondition DFT's steps, 2 runs (53 atoms): 43 s each on 4 vCPUs (AMD EPYC).", "Our DFT code, r²SCAN single point, 6 runs (53 atoms, 4×4×4 k-mesh): 41 s to 2.5 min each on 16 vCPUs, summing to 9.2 min.", "Together these used 6.6 vCPU-hours."]}}